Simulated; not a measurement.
{"fragment": "SiH2", "formula": "SiH2", "face": "C54-TiSi₂(111)", "about": "Part of a network of reactions for the thermal atomic layer deposition of TiSi2 on itself. The slab was cut from the crystal at rev-vdW-DF2's lattice (a = 4.805, b = 8.267, c = 8.541 Å), and is 6.9 Å thick, with its lowest 42% of atoms held and Si outermost. In rev-vdW-DF2 it had the lowest surface energy of 26 endings of 9 low-index faces that aren't polar, each in its smallest cell, at chemical potentials midway between those of the film's equilibria with its two neighbouring solids. In rev-vdW-DF2's tests of this slab with Cl, CO and an adatom, a finer k-mesh than the energies' moved an energy of adsorption by up to 0.01 eV (1.1%), a wider cell (where the site was the same) by 0.006 eV (0.5%), and more held layers by 0.04 eV (3.5%), where the percentages are of those energies' mean size. The film is taken to be this form of the crystal, though it may grow in another, or be amorphous.", "method": "Plane-wave PAW DFT. rev-vdW-DF2 made the structures and vibrations, from starts that learned potentials proposed, and r²SCAN+rVV10, optB88-vdW and RPBE are single points on those structures. optB88-vdW is close kin to rev-vdW-DF2, so their agreement shows little, and RPBE has no dispersion, so it binds large fragments too weakly. A star marks what is adsorbed. Each fragment is alone in its cell on a clean face, where a film that grows is crowded and rough. Energies are electronic, with no zero-point energy unless they say so. The slab is Ti24Si48, with its lowest 30 atoms held, in a cell of 1.36 nm² by 22.5 Å, with a dipole correction. Its k-mesh is 2×2 shifted for structures and 3×3 for energies, which are extrapolated from a Gaussian smearing of 0.2 eV. Each energy had a search for lower electronic states. rev-vdW-DF2's also tested for a magnet, and the other methods have spin only where it found one. Free molecules and solids were relaxed in rev-vdW-DF2 too, in cells and meshes of their own, and each method has one cutoff for them and the slab. Atoms count as bonded within 1.22 times the sum of their covalent radii plus 0.1 Å, and hollows of different stacking aren't told apart. Wavenumbers are with the slab held still, so by the reduced mass the stretch of a bond to one of its atoms is too low, by up to about half where that atom is much the lighter.", "search": "The learned potential PET-MAD relaxed 32 starts, which were made by docking it at random sites. It then tried 16 changes to the lowest. Another learned potential relaxed 96 more starts. DFT relaxed 5 of the proposed structures.", "known_errors": ["Against 9 binding energies of H, O and small molecules on Ru, Rh and Ir, derived from measurements, the mean absolute error was 0.33 eV (29% of the mean size) in rev-vdW-DF2, 0.49 (43%) in r²SCAN+rVV10, 0.33 (29%) in optB88-vdW and 0.29 (25%) in RPBE. In rev-vdW-DF2, all of them were too strong. RPBE's error is mostly that of NH₃ and two alkanes, which it binds too weakly or not at all. In rev-vdW-DF2, 7 differences between them of over 0.2 eV (0.61 on average) were 25% off, and 100% had the right sign. So rev-vdW-DF2 missed our pass mark (0.2 eV and 25%, with differences under 50% off and 85% right in sign). Trends between faces are barely tested. No measured case had a halogen, a precursor or a large ligand, or was on Mo or a compound.", "A random 75 early fragments were searched again, about three times as hard and from another seed. In rev-vdW-DF2 that found a state over 0.1 eV lower (3% of a mean formation energy) in 6 of them, by at most 0.8 eV. The larger ones among them had had about 50 to 65 starts on PET-MAD, where later ones have 112."], "formation_energy_eV": {"reaction": "SiH4(g) → SiH2* + H2(g)", "rev-vdW-DF2": -0.33, "r²SCAN+rVV10": -0.33, "optB88-vdW": -0.24, "RPBE": 0.03, "range": "0.36 eV, 155% of their mean size (0.09 eV without RPBE)", "signs": "too near zero to tell"}, "in_rev-vdW-DF2": {"bonded": "Si to 2 Si and 1 Ti", "bonds_to_the_slab_Å": {"Si1–Si(s)": [2.46, 2.55], "Si1–Ti(s)": [2.59]}, "own_bonds_Å": {"Si1–H2": 1.5, "Si1–H3": 1.5}, "bader_charge_e": -0.1, "bader_charges_e": {"Si1": 1.15, "H2": -0.62, "H3": -0.63}, "work_function_eV": {"clean": 4.68, "with_it": 4.62}, "d_band_centre_of_the_bonded_atoms_when_clean_eV": 1.13, "largest_move_of_a_slab_atom_Å": 0.07, "wavenumbers_cm-1": "101 147 279 396 430 514 911 2066 2104", "poses_and_their_eV_above_it_on_the_structures_mesh": [["Si to 2 Si and 1 Ti", 0.0], ["Si to 2 Si and 1 Ti", 0.05], ["Si to 3 Si and 2 Ti; H to 1 Ti", 0.16], ["Si to 2 Si and 2 Ti; H to 1 Ti", 0.22]], "structure_Å": "Si1 0.00 0.00 1.33; H2 0.16 -1.40 1.85; H3 0.04 0.89 2.54; Ti(s) -0.30 1.08 -1.01; Si(s) 1.61 -0.46 -0.60; Si(s) -1.99 -0.64 0.03"}, "run_times": ["a search for a fragment's poses with the learned potential PET-MAD (75 atoms): 102 s on 16 vCPUs (AMD EPYC).", "relaxations with a learned potential, and not DFT (75 atoms): 4 s on one shared H100.", "rev-vdW-DF2 relaxation of a slab, 6 runs (72 to 75 atoms): 25 to 108 s each on 16 vCPUs (AMD EPYC).", "rev-vdW-DF2 single point on a slab, with a search for lower electronic states, 3 runs (72 to 75 atoms): 15 to 271 s each on 16 vCPUs (AMD EPYC).", "r²SCAN+rVV10 single point on a slab, with a search for lower electronic states, 2 runs (72 to 75 atoms): 68 to 129 s each on 16 vCPUs (AMD EPYC).", "optB88-vdW single point on a slab, with a search for lower electronic states, 2 runs (72 to 75 atoms): 23 to 42 s each on 16 vCPUs (AMD EPYC).", "RPBE single point on a slab, with a search for lower electronic states, 2 runs (72 to 75 atoms): 31 to 35 s each on 16 vCPUs (AMD EPYC).", "rev-vdW-DF2 force constants of an adsorbate by finite differences in the DFT code (75 atoms): 238 s on 16 vCPUs (AMD EPYC)."]}